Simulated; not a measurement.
{"formula": "Ca2InGaO5", "space_group": "Cmc2_1", "property": "second-order optical susceptibility", "method": {"name": "r²SCAN perturbation theory to third order, for the electrons at low frequency with the ions held", "program": "The DFT code, with our own scripts for the figures over directions", "known_error": "In our tests on 17 crystals with gaps over 1.5 eV in r²SCAN, a main entry was typically 15% from the one measured with infrared light and at worst 3 times it, in NaNO₂, and small entries were far rougher."}, "notes": ["The response has local fields but no excitons, and keeps r²SCAN's own gap, which is about 3.1 eV on its k-mesh, though a mesh can miss the band edges.", "d is half of χ⁽²⁾, in Voigt's notation with x, y and z along a, b and c. Symmetry, and Kleinman's at low frequency, gives the entries that aren't listed, and all change sign in the inverted crystal.", "A powder's d is Kurtz and Perry's root mean square over orientations, which ignores phase matching. The largest d is a size, without its sign.", "Miller's ratio is the powder's d over the cube of the mean linear susceptibility.", "The remaining notes are on the crystal's structure and ground state.", "The gap in r²SCAN is typically 20 to 30% too narrow, by our tests."], "values": {"powder_d_pm_per_V": 1.4, "largest_d_with_pump_and_harmonic_polarised_alike_pm_per_V": 2.44, "light_polarised_for_that_d": "at θ = 57° from z and φ = 90° from x", "d_pm_per_V": {"d32": -2.22, "d33": 0.67, "d31": 0.42}, "refractive_indices_for_light_polarised": {"along a": 1.955, "along b": 1.92, "along c": 1.914}, "miller_ratio_pm_per_V": 0.069}, "structure": {"cell": {"a": 3.217, "b": 13.445, "c": 10.706}, "sites": [["Ca", "4a", 0, 0.1251, 0], ["Ca", "4a", 0, 0.1277, 0.4817], ["In", "4a", 0, 0.2356, 0.7271], ["Ga", "4a", 0, 0.4961, 0.2514], ["O", "4a", 0, 0.067, 0.7052], ["O", "4a", 0, 0.2738, 0.3634], ["O", "4a", 0, 0.284, 0.0894], ["O", "4a", 0, 0.3869, 0.664], ["O", "4a", 0, 0.4917, 0.9232]], "relaxed_in": "r²SCAN", "starting_structure": "a calculated one from the Alexandria database"}, "ground_state": {"method": "r²SCAN", "program": "dft", "energy_above_hull_meV_per_atom": 13, "magnetic_order": "none"}, "run_times": {"this_property": ["r²SCAN DFPT Raman tensors and χ⁽²⁾ with their ground state (18 atoms, 50 k-points, 192-point k-mesh for the density and further k-points of its own for the field's response): 2.3 min on 16 vCPUs (AMD EPYC)."]}}